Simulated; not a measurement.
{"formula": "Sr7Hf(BO3)6", "space_group": "R-3", "property": "core-level shift in X-ray photoemission", "of": {"line": "Hf 4f", "reference": "hafnium, in space group 194"}, "method": {"name": "r²SCAN without spin–orbit coupling, with a core electron taken out of one atom in a supercell of 64 atoms, and the valence electrons relaxed (ΔSCF). Our own script subtracts the reference crystal's result", "program": "VASP 6.6.1, with our DFT code and pydefect 0.10.1 for a charged supercell's images", "known_error": "In our tests on 16 lines of oxides with a gap, 11 shifts were 0.4 to 1.5 eV above the measured ones, by 1.1 on average, and the others, which were Ti's and those of the narrow-gap Bi₂O₂Se, were up to 0.8 below them."}, "notes": ["The hole leaves the supercell charged. The screening part includes a correction of +0.73 eV for its periodic images, with the electrons' permittivity of 3.0 that our DFT code gives in r²SCAN.", "Counted from the valence band's top, as the known error's measurements of such crystals are too, a shift tells as much of that top as of the atom's charge. Counted from the Fermi level, as most spectra are, the line would lie higher by up to that top's real distance from the conduction band. The top is r²SCAN's, whose error differs between kinds of state, so a small shift between two crystals with unlike tops may be the functional's.", "A positive shift is a higher binding energy than the reference's. The initial-state part is from the level's depth in the ground state, and the screening part is positive where the hole is screened less well than in the reference. Satellites, vibrations and surfaces are left out.", "The level's depth is from the crystal's own cell, and the screening part from two runs of the supercell with the same settings, with the hole and without. There the hole's atom is a species of its own, and the others may have softer PAW files.", "The reference was calculated at its measured structure.", "The remaining notes are on the crystal's structure and ground state.", "The gap in r²SCAN is typically 20 to 30% too narrow, by our tests."], "structure": {"cell": {"a": 12.497, "c": 9.413}, "sites": [["Sr", "3a", 0, 0, 0], ["Sr", "18f", 0.0406, 0.4628, 0.316], ["Hf", "3b", 0, 0, 0.5], ["B", "18f", 0.0553, 0.1988, 0.2429], ["O", "18f", 0.0067, 0.7428, 0.7992], ["O", "18f", 0.0399, 0.1561, 0.3844], ["O", "18f", 0.0475, 0.8669, 0.1581]], "relaxed_in": "r²SCAN", "starting_structure": "a calculated one from the Materials Cloud three-dimensional crystals database, as copied in the data set Massive Atomic Diversity"}, "values": {"binding_energy_from_the_valence_band_top_eV": 14.81, "binding_energy_shift_eV": 0.61, "initial_state_part_eV": -1.7, "screening_part_eV": 2.31, "counted_from": "the valence band's top", "reference_counted_from": "the Fermi level"}, "ground_state": {"method": "r²SCAN", "program": "our DFT code", "energy_above_hull_meV_per_atom": 0, "magnetic_order": "none"}, "run_times": {"this_property": ["Our DFT code, r²SCAN DFPT permittivity and Born charges with their ground state (32 atoms, 3×3×3 k-mesh, further k-points of its own for the field's response): 23 s on 16 vCPUs (AMD EPYC).", "pydefect, image-charge correction: 2 s on 4 vCPUs (AMD EPYC).", "Its runs, timed or not, include those on its reference."]}}